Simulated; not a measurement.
{"formula": "GdAs", "space_group": "Fm-3m", "property": "an insulator's band gap by Slater's half-occupation idea, a semilocal stand-in for GW", "method": {"name": "the DFT-1/2 method, starting from the crystal as relaxed in r²SCAN+rVV10", "program": "VASP 6.6.1; Quantum ESPRESSO 7.5 for the free atoms' tabulated potentials", "run_in": "PBEsol-1/2", "in_general": "Ferreira, Marques and Teles's method (2008) adds to PBEsol the change in an atom's potential on losing half an electron, cut off to give the widest gap. It is self-consistent, without spin–orbit coupling. Against Tran and Blaha's measured gaps (2017), ours average 0.3 eV too wide for 32 semiconductors (at worst 1.0), and too narrow for five wide-gap oxides (0.5), seven wide-gap halides (1.0), and copper(I) oxide and halides (0.9). Quantum ESPRESSO's atomic code gives that change in the potential, and VASP the levels. Our own scripts trim the change, add it to the PAW data, choose the shells and radii, and find the band edges.", "caveats": ["The method is poor for magnets. In our tests the gaps of Fe₂O₃, MnO and NiO lay 0.6, 1.6 and 3.3 eV under the measured ones, Cr₂O₃'s wasn't widened, and CoO's and EuO's stayed closed. Both spins have the same correction here, but Doumont, Tran and Blaha (2019) did little better on the first five with one that depends on the spin. It can also err the other way: ferromagnetic GdN got a least direct gap of 1.9 eV, for a measured optical gap of 0.9 (Trodahl et al., 2007).", "Its base functional and its rule for d shells were kept here partly because the alternatives overshot measured gaps further, and this crystal may have been among those compared."]}, "notes": ["The method is poor for magnets. In our tests the gaps of Fe₂O₃, MnO and NiO lay 0.6, 1.6 and 3.3 eV under the measured ones, Cr₂O₃'s wasn't widened, and CoO's and EuO's stayed closed. Both spins have the same correction here, but Doumont, Tran and Blaha (2019) did little better on the first five with one that depends on the spin. It can also err the other way: ferromagnetic GdN got a least direct gap of 1.9 eV, for a measured optical gap of 0.9 (Trodahl et al., 2007)."], "caution": "Some of these results are doubtful; see the notes after them.", "values": {"band_gap_in_PBEsol-1/2_in_eV": 0.82, "excess_of_the_least_direct_gap_over_the_band_gap_in_PBEsol-1/2_in_eV": 0.04}, "structure": {"cell": {"a": 5.862}, "sites": [["Gd", "4a", 0, 0, 0], ["As", "4b", 0.5, 0.5, 0.5]], "relaxed_in": "r²SCAN+rVV10", "starting_structure": "a measured one from the Crystallography Open Database"}, "notes_on_the_results": {"notes": ["Band gap in PBEsol-1/2, by VASP, on the structure and in the magnetic order that r²SCAN+rVV10 gave: 0.82 eV, indirect. The least direct gap is 0.86 eV. That is in the zone of the magnetic cell, which is twice as large as the crystal's primitive cell and folds its bands. The crystal's ground state gave it no gap, and this method can open one in a real semimetal too, since it overshoots most semiconductors' gaps and leaves out spin–orbit coupling. In our tests it gave two of four real semimetals about 0.6 eV.", "In plain PBEsol, the valence top's projection on the atoms' orbitals is 54% Gd f and 45% As p. Half an electron was taken from each of Gd 4f and As 4p.", "The radii were scanned on a coarser k-mesh, where plain PBEsol gives no gap, and its bands overlap by at least 0.47 eV. With Gd 4f's potential cut off at 0.46 and 0.54 Å, the gap is 0.85 and 0.76 eV, against 0.64 without it, so 0.46 Å was taken, though that is the least radius that was tried. With As 4p's potential cut off at 1.76, 2.06 and 2.42 Å, the gap is 0.71, 0.85 and 0.70 eV, against 0.01 without it, so 2.06 Å was taken.", "With the correction, the projection is 52% As p and 47% Gd f at the valence top, and 100% Gd f at the conduction bottom.", "Band gap in r²SCAN+rVV10 itself, by our DFT code in the ground state: none, as the valence and conduction bands overlap, by at least 0.48 eV.", "Moments within atomic spheres in PBEsol-1/2: Gd 6.87 μB (r²SCAN+rVV10 has 7.03)."], "on_the_method": {"caveats": ["The crystal's ground state gave it no gap, and this method can open one in a real semimetal too, since it overshoots most semiconductors' gaps and leaves out spin–orbit coupling. In our tests it gave two of four real semimetals about 0.6 eV."]}}, "run_times": {"this_calculation": ["VASP, PBEsol-1/2 ground state and band-edge search, with the coarser runs that choose the correction (4 atoms, 256 k-points, spin-polarised): 6.1 min on 16 vCPUs (AMD EPYC)."]}}